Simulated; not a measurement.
{"formula": "ZrMn4Al", "space_group": "F-43m", "property": "Bader charges", "method": {"name": "r²SCAN, with Bader's analysis of the density", "program": "our DFT code", "known_error": "In our tests on over 100 crystals, our DFT code's and VASP's mean charges of an element differed by 0.01 e in the median, and by about 0.3 e at most, in perchlorates, where our DFT code's match a calculation with all the electrons."}, "notes": ["A Bader charge is not an oxidation state: in a salt it's usually smaller, and in an alloy it also counts how the atoms share the space.", "Our own script averages the atoms' charges, and gives any maximum of the density on a bond between two like atoms of a non-metal or metalloid to those atoms.", "Electrons between the atoms, as in an electride, count as an atom's unless the density has a maximum there.", "The remaining notes are on the crystal's structure and ground state.", "r²SCAN can give a metal moments that are too large, or that the real one lacks, and can choose the wrong order."], "caution": "The crystal's structure or ground state is in some doubt; see the notes after the results.", "structure": {"cell": {"a": 7.09}, "sites": [["Zr", "4a", 0, 0, 0], ["Mn", "16e", 0.6235, 0.6235, 0.6235], ["Al", "4c", 0.25, 0.25, 0.25]], "relaxed_in": "r²SCAN", "starting_structure": "a calculated one from the Alexandria database"}, "values": {"mean_charges_e": {"Zr": 1.3, "Mn": -0.41, "Al": 0.33}, "mean_basin_volumes_Å3": {"Zr": 14.8, "Mn": 14.9, "Al": 14.7}}, "ground_state": {"method": "r²SCAN", "program": "our DFT code", "energy_above_hull_meV_per_atom": 82, "magnetic_order": "antiferromagnetic"}, "notes_on_the_results": {"notes": ["The remaining notes are on the crystal's structure and ground state.", "In its magnetic order, a distortion strains the crystal by up to 1.3% and shifts atoms by up to 0.04 Å, which is averaged out in the structure that is given."]}, "run_times": {"this_property": ["Our DFT code, r²SCAN single point with Bader charges (12 atoms, 490 k-points, spin-polarised): 28 s on 16 vCPUs (AMD EPYC)."]}}